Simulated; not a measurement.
{"formula": "C12H14O2S", "space_group": "P-1", "property": "effective masses", "method": {"name": "r²SCAN+rVV10 without spin–orbit coupling or phonons, as the bare bands' conductivity masses, averaged over each edge's carriers at 300 K", "program": "The DFT code and BoltzTraP2 26.3.1"}, "notes": ["A carrier's mass is the harmonic mean over directions.", "The distance to the next band is the least at one k-point, among the states within 0.1 eV of the edge.", "Coordinates of k are in the reciprocal axes of the conventional cell.", "The remaining notes are on the crystal's structure and ground state.", "In a crystal of molecules, the gap in r²SCAN+rVV10 was typically 35 to 45% narrower than by G₀W₀ in our tests."], "caution": "Some of these results are doubtful; see the notes after them.", "values": {"electron_mass_mₑ": 5.3, "electron_masses_by_direction_mₑ": {"at 2° from [110]": 3.1, "at 7° from [1−10]": 4.9, "normal to the ab plane": 24}, "electron_density_of_states_mass_mₑ": 6.2, "effective_density_of_conduction_states_at_300_K_per_cm3": 3.9e+20, "conduction_bottom_at": "near k = (0.01, 0.44, 0.22)", "distance_to_the_next_conduction_band_eV": 0.16, "hole_mass_mₑ": 6.2, "hole_masses_by_direction_mₑ": {"at 2° from a": 3.5, "at 16° from the normal to the ac plane": 5.8, "at 2° from the normal to the ab plane": 46}, "hole_density_of_states_mass_mₑ": 7.2, "effective_density_of_valence_states_at_300_K_per_cm3": 4.8e+20, "valence_top_at": "zone-boundary point k = (0.5, 0, 0)", "distance_to_the_next_valence_band_eV": 0.04}, "structure": {"cell": {"a": 7.868, "b": 8.568, "c": 8.653, "alpha": 97.72, "beta": 108.37, "gamma": 106.48}, "sites": [["C", "2i", 0.0092, 0.295, -0.0013], ["C", "2i", 0.0202, 0.832, 0.7728], ["C", "2i", 0.0749, 0.2978, 0.1701], ["C", "2i", 0.1493, 0.8342, 0.1193], ["C", "2i", 0.1793, 0.9632, 0.8889], ["C", "2i", 0.1976, 0.5501, 0.4161], ["C", "2i", 0.2386, 0.9608, 0.0587], ["C", "2i", 0.2463, 0.4421, 0.2925], ["C", "2i", 0.3126, 0.1164, 0.884], ["C", "2i", 0.3098, 0.0449, 0.5671], ["C", "2i", 0.3991, 0.6477, 0.8794], ["C", "2i", 0.437, 0.1941, 0.0453], ["H", "2i", 0.0294, 0.1714, 0.3601], ["H", "2i", 0.085, 0.3957, 0.9555], ["H", "2i", 0.0865, 0.5969, 0.3506], ["H", "2i", 0.1467, 0.4776, 0.4971], ["H", "2i", 0.1951, 0.8358, 0.2515], ["H", "2i", 0.1696, 0.9462, 0.5201], ["H", "2i", 0.2667, 0.6716, 0.8222], ["H", "2i", 0.3121, 0.52, 0.2222], ["H", "2i", 0.3237, 0.6584, 0.4966], ["H", "2i", 0.3332, 0.0985, 0.4649], ["H", "2i", 0.3536, 0.3934, 0.3633], ["H", "2i", 0.3843, 0.5802, 0.9752], ["H", "2i", 0.4233, -0.0019, 0.6255], ["H", "2i", 0.4173, 0.5681, 0.7807], ["O", "2i", 0.131, 0.2422, 0.6476], ["O", "2i", 0.3949, 0.1013, 0.1535], ["S", "2i", 0.3174, 0.2144, 0.7196]], "relaxed_in": "r²SCAN+rVV10", "starting_structure": "a measured one from the Crystallography Open Database"}, "ground_state": {"method": "r²SCAN+rVV10", "program": "dft", "energy_above_hull_meV_per_atom": 175, "magnetic_order": "none"}, "notes_on_the_results": {"notes": ["HSE06 puts the valence top at zone-boundary point k = (0.5, 0, −0.5), so the holes' masses may differ from these.", "The remaining notes are on the crystal's structure and ground state.", "Its volume ends 6% smaller than in the measured structure from which it began. The calculation leaves out thermal and zero-point expansion."], "on_the_method": {"known_error": "We have no test on crystals of molecules or on bands as narrow as its electrons' and holes', whose masses depend strongly on the functional, and whose real carriers often hop as small polarons."}}, "run_times": {"this_property": ["r²SCAN+rVV10 single point with band energies, 6 runs (58 atoms, 3×3×3 k-mesh): from 9 s (bands at 2 k-points) to 51 s (bands at 320 k-points) on 16 vCPUs, summing to 2.7 min.", "BoltzTraP2, band interpolation and Boltzmann transport (58 atoms, 8 bands, 360 irreducible k-points): 5 s on 4 vCPUs (AMD EPYC).", "Together these used 43 vCPU-minutes."]}}